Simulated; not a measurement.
{"formula": "CrGeAsO", "space_group": "Pmc2_1", "property": "relaxed structure and formation energy", "method": {"name": "r²SCAN", "program": "dft", "known_error": "On magnetic metals in our tests, it missed measured formation enthalpies by 0.08 eV per atom and volumes by 2% on average. Its competing phases and elements may have used any of our builds. Put on one zero, their energies agreed within 0.13 meV per atom in nine of ten, but about one magnetic run in fifty ended in another state."}, "notes": ["The hull is built from a list of measured and predicted phases of these elements, in the same method. Most of those were relaxed by a learned potential and then loosely by DFT, which in a few left the potential's cell as it was.", "In our tests the cohesive energies of 22 transition metals missed by 0.4 eV per atom on average, and a compound carries its elements' errors in proportion.", "The states at the Fermi level are averaged over about 0.1 eV.", "r²SCAN can give a metal moments that are too large, or that the real one lacks, and can choose the wrong order."], "caution": "Some of these results are doubtful; see the notes after them.", "values": {"formation_energy_eV_per_atom": -0.567, "energy_above_hull_meV_per_atom": 536, "cohesive_energy_eV_per_atom": 3.84, "band_gap_eV": 0.0, "states_at_fermi_level_per_eV_per_atom": 0.34, "unenhanced_sommerfeld_coefficient_mJ_per_K2_per_mol_of_atoms": 0.79, "density_g_per_cm3": 5.38, "volume_Å3_per_atom": 16.65, "magnetic_order": "antiferromagnetic", "kind_of_order_is_decided_in_this_method": true, "net_moment_μB_per_formula_unit": 0.0, "dimensions_of_bonding": 3, "is_polar": true, "nearest_neighbours_Å": {"Ge–O": 1.89, "Cr–O": 2.54, "Cr–As": 2.57}, "neighbours": {"Cr": "2 O at 2.54 Å and 4 As at 2.57 to 2.64 Å [CrO₂As₄ octahedron, uneven bonds, angles 81 to 99°]", "Ge": "2 O at 1.89 Å (101° apart) and 2 As at 2.58 Å [GeO₂As₂, with angles of 96, 101, 102 and 151°]", "As": "4 Cr at 2.57 to 2.64 Å and 2 Ge at 2.58 Å", "O": "2 Ge at 1.89 Å (121° apart) and 2 Cr at 2.54 Å"}, "shortest_distances_of_other_pairs_Å": {"Cr–Ge": 3.27, "Ge–Ge": 3.29, "Cr–Cr": 3.38}, "lowest_mixture_of_other_formulas": [{"formula": "Cr2O3", "space_group": "R-3c", "share_of_atoms": 0.417, "formation_energy_eV_per_atom": -2.435, "structure_is_from": "the Materials Project"}, {"formula": "GeAs", "space_group": "C2/m", "share_of_atoms": 0.333, "formation_energy_eV_per_atom": -0.061, "structure_is_from": "the Materials Project"}, {"formula": "CrAs", "space_group": "P6_3/mmc", "share_of_atoms": 0.167, "formation_energy_eV_per_atom": -0.404, "structure_is_from": "the Materials Project"}, {"formula": "Ge", "share_of_atoms": 0.083}], "energy_above_that_mixture_meV_per_atom": 536}, "structure": {"cell": {"a": 5, "b": 5.233, "c": 5.09}, "sites": [["Cr", "2a", 0, 0.2872, 0], ["Ge", "2b", 0.5, 0.3013, 0.4148], ["As", "2a", 0, 0.2092, 0.5017], ["O", "2b", 0.5, 0.3627, 0.0495]], "relaxed_in": "r²SCAN", "before_relaxation": {"source": "a calculated one from the Open Quantum Materials Database", "space_group": "Pmc2_1", "cell": {"a": 3.838, "b": 7.199, "c": 5.446}, "sites": [["Cr", "2a", 0, 0.207, 0], ["Ge", "2b", 0.5, 0.3639, 0.4167], ["As", "2a", 0, 0.1683, 0.5161], ["O", "2b", 0.5, 0.3981, 0.0629]]}}, "notes_on_the_results": {"notes": ["DFT reaches this structure both by itself and after a learned potential has taken the relaxation's first steps. No distortion of lower symmetry was looked for, except any that an order of spins or orbitals brings, so the crystal may be unstable against one.", "The crystal's relaxation moved far from the starting structure.", "Through its 4 As and 2 O, Cr shares edges with 4 Cr and 4 Ge, and corners with 6 Cr (Cr–O/As–Cr 159 to 180°) and 4 Ge. Through its 2 As and 2 O, Ge shares edges with 4 Cr, and corners with 4 Cr and 4 Ge (Ge–O/As–Ge 121 to 151°).", "The formation energy is relative to antiferromagnetic bcc Cr, diamond Ge, black As (not its usual form) and O₂ molecules.", "Another structure of this formula, one from OQMD in space group P4/nmm, lies 90 meV per atom below the crystal. That structure has a formation energy of −0.657 eV per atom and 18.9 Å³ per atom, and is listed with 8 atoms in its primitive cell. On its own mesh of k-points, that structure's gap is zero in r²SCAN (a full calculation may find another magnetic order, and a gap that differs by about 1 eV)."]}, "run_times": {"relaxation_and_ground_state": ["The learned potential PET-OMat, first guess at the structure, which DFT may not use (8 atoms): 10 s on 4 vCPUs (AMD EPYC).", "r²SCAN single point, 8 runs (8 atoms, spin-polarised): from 18 s (72 k-points) to 35 s (384 k-points, light settings) on 4 vCPUs (AMD EPYC), summing to 3.6 min.", "r²SCAN single point, 19 runs (spin-polarised): from 10 s (16 atoms, 160 k-points, light settings) to 39 s (32 atoms, 80 k-points, light settings) on 16 vCPUs (AMD EPYC), summing to 5.5 min.", "r²SCAN relaxation, 9 runs (spin-polarised): from 11 s (8 atoms, 120 k-points, 2 steps) to 52 s (16 atoms, 360 k-points, 4 steps) on 16 vCPUs (AMD EPYC), summing to 4.8 min.", "r²SCAN relaxation (8 atoms, 96 k-points, spin-polarised, 15 steps): 99 s on 4 vCPUs (AMD EPYC).", "r²SCAN single point with band energies (16 atoms, 360 k-points, bands at 170 k-points, spin-polarised): 64 s on 16 vCPUs (AMD EPYC).", "Together these used 3.4 vCPU-hours."]}}